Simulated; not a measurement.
{"formula": "Ba3Pd2Cu", "space_group": "Pnma", "property": "electric field gradients and quadrupole couplings", "method": {"name": "r²SCAN", "program": "our DFT code", "known_error": "In our tests on 74 crystals, 83 quadrupole couplings of various elements lay typically 10% from the measured ones, and within 25% four times in five, though small ones can be far off."}, "notes": ["The gradients are for atoms at rest. Vzz is the tensor's principal value of largest size. A coupling is the size of eQVzz/h, for the isotope's tabulated quadrupole moment Q (Stone, IAEA, INDC(NDS)-0833, 2021). A site's number counts its element's sites in the structure's order."], "caution": "Some of these results are doubtful; see the notes after them.", "structure": {"cell": {"a": 12.694, "b": 4.574, "c": 12.982}, "sites": [["Ba", "4c", 0.0608, 0.25, 0.1242], ["Ba", "4c", 0.2049, 0.25, 0.8046], ["Ba", "4c", 0.3817, 0.25, 0.0535], ["Pd", "4c", 0.3003, 0.25, 0.4764], ["Pd", "4c", 0.4619, 0.25, 0.8187], ["Cu", "4c", 0.1252, 0.25, 0.3665]], "relaxed_in": "r²SCAN", "starting_structure": "a calculated one from the Alexandria database"}, "values": {"sites": {"Ba1": {"Vzz_1e21_V_per_m2": 6.2, "asymmetry": 0.82, "isotope": "137Ba", "quadrupole_coupling_size_MHz": 35.4, "highest_NQR_line_MHz": 19.6}, "Ba2": {"Vzz_1e21_V_per_m2": 6.37, "asymmetry": 0.78, "isotope": "137Ba", "quadrupole_coupling_size_MHz": 36.4, "highest_NQR_line_MHz": 19.9}, "Ba3": {"Vzz_1e21_V_per_m2": 11.4, "asymmetry": 0.17, "isotope": "137Ba", "quadrupole_coupling_size_MHz": 65.3, "highest_NQR_line_MHz": 32.8}, "Pd1": {"Vzz_1e21_V_per_m2": -7.64, "asymmetry": 0.8, "isotope": "105Pd", "quadrupole_coupling_size_MHz": 122, "highest_NQR_line_MHz": 33.3}, "Pd2": {"Vzz_1e21_V_per_m2": -7.92, "asymmetry": 0.51, "isotope": "105Pd", "quadrupole_coupling_size_MHz": 126, "highest_NQR_line_MHz": 36.2}, "Cu": {"Vzz_1e21_V_per_m2": 5.81, "asymmetry": 0.12, "Vzz_axis": "at 89° to its shortest bond (to Pd)", "isotope": "63Cu", "quadrupole_coupling_size_MHz": 30.9, "highest_NQR_line_MHz": 15.5}}}, "ground_state": {"method": "r²SCAN", "program": "our DFT code", "energy_above_hull_meV_per_atom": 26, "magnetic_order": "none"}, "notes_on_the_results": {"notes": ["Among the atoms of Cu, Vzz lies along 2 different directions.", "By Löwdin's projections, Cu's d orbitals hold 9.78 electrons, and dxy + dx²−y² − (dxz + dyz)/2 − dz² is 0.00, with z along the axis of Vzz. These counts move charge from anions to cations, so they compare only between sites with like neighbours, and to about 0.03 electron. A positive imbalance makes Vzz more positive, but uneven p orbitals, which aren't counted, often outweigh it.", "The gradient at Pd1 and Pd2 is what is left of large parts that cancel. In our repeats of gradients over 0.3 × 10²¹ V/m² that passed our other checks, our DFT code's and VASP's sizes differed by over a quarter at 3 of 36 sites of Pd and 12 of 55 of Pt.", "At Ba1, Ba2, Ba3, Pd1 and Pd2, a coarser mesh of k-points may change the gradient by up to a quarter, or by 0.04 × 10²¹ V/m² where it is small.", "Where the asymmetry is near 1, Vzz's sign and axis say little."]}, "run_times": {"this_property": ["Our DFT code, r²SCAN single point with electric field gradients, 2 runs (24 atoms): 61 s (126 k-points) and 85 s (264 k-points) on 16 vCPUs (Intel Xeon).", "Our DFT code, r²SCAN single point (24 atoms, 126 k-points): 76 s on 16 vCPUs (Intel Xeon).", "Together these used 59 vCPU-minutes."]}}